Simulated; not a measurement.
{"fragment": "CH2CNCH2", "formula": "C3H4N", "face": "RuAl(100)", "about": "Part of a network of reactions for the thermal atomic layer deposition of RuAl on itself. The slab was cut from the crystal at rev-vdW-DF2's lattice (a = 2.993 Å), and is 8.8 Å thick, with its lowest 57% of atoms held and Al outermost. In rev-vdW-DF2 it had the lowest surface energy of 8 endings of 5 low-index faces that aren't polar, each in its smallest cell, at chemical potentials midway between those of the film's equilibria with its two neighbouring solids. In rev-vdW-DF2's tests of this slab with Cl, CO and an adatom, a finer k-mesh than the energies' moved an energy of adsorption by up to 0.02 eV (0.9%), a wider cell (where the site was the same) by 0.02 eV (0.9%), and more held layers by 0.02 eV (1.2%), where the percentages are of those energies' mean size.", "method": "Plane-wave PAW DFT. rev-vdW-DF2 made the structures and vibrations, from starts that learned potentials proposed, and r²SCAN+rVV10, optB88-vdW and RPBE are single points on those structures. optB88-vdW is close kin to rev-vdW-DF2, so their agreement shows little, and RPBE has no dispersion, so it binds large fragments too weakly. A star marks what is adsorbed. Each fragment is alone in its cell on a clean face, where a film that grows is crowded and rough. Energies are electronic, with no zero-point energy unless they say so. The slab is Al48Ru36, with its lowest 48 atoms held, in a cell of 1.07 nm² by 25 Å, with a dipole correction. Its k-mesh is 2×2 shifted for structures and 3×3 for energies, which are extrapolated from a Gaussian smearing of 0.2 eV. Each energy had a search for lower electronic states. rev-vdW-DF2's also tested for a magnet, and the other methods have spin only where it found one. Free molecules and solids were relaxed in rev-vdW-DF2 too, in cells and meshes of their own, and each method has one cutoff for them and the slab. Atoms count as bonded within 1.22 times the sum of their covalent radii plus 0.1 Å, and hollows of different stacking aren't told apart. Wavenumbers are with the slab held still, so by the reduced mass the stretch of a bond to one of its atoms is too low, by up to about half where that atom is much the lighter.", "search": "The learned potential PET-MAD relaxed 112 starts, which were made by docking it at random sites. It then tried 64 changes to the lowest. Another learned potential relaxed 144 more starts. DFT relaxed 2 of the proposed structures.", "known_errors": ["Against 9 binding energies of H, O and small molecules on Ru, Rh and Ir, derived from measurements, the mean absolute error was 0.33 eV (29% of the mean size) in rev-vdW-DF2, 0.49 (43%) in r²SCAN+rVV10, 0.33 (29%) in optB88-vdW and 0.29 (25%) in RPBE. In rev-vdW-DF2, all of them were too strong. RPBE's error is mostly that of NH₃ and two alkanes, which it binds too weakly or not at all. In rev-vdW-DF2, 7 differences between them of over 0.2 eV (0.61 on average) were 25% off, and 100% had the right sign. So rev-vdW-DF2 missed our pass mark (0.2 eV and 25%, with differences under 50% off and 85% right in sign). Trends between faces are barely tested. No measured case had a halogen, a precursor or a large ligand, or was on Mo or a compound.", "A random 75 early fragments were searched again, about three times as hard and from another seed. In rev-vdW-DF2 that found a state over 0.1 eV lower (3% of a mean formation energy) in 6 of them, by at most 0.8 eV. The larger ones among them had had about 50 to 65 starts on PET-MAD, where later ones have 112."], "first_starts_that_became_something_else_on_PET-MAD": {"cyclo[CCH2CH2N]*": 1}, "formation_energy_eV": {"reaction": "3 CH4(g) + NH3(g) → CH2CNCH2* + 5.5 H2(g)", "rev-vdW-DF2": 3.02, "r²SCAN+rVV10": 3.72, "optB88-vdW": 2.84, "RPBE": 4.2, "range": "1.36 eV, 39% of their mean size (0.88 eV without RPBE)", "signs": "agree"}, "in_rev-vdW-DF2": {"bonded": "C to 1 Al (×3); N to 1 Al", "bonds_to_the_slab_Å": {"C1–Al(s)": [2.12], "C4–Al(s)": [2.04], "N5–Al(s)": [1.97], "C6–Al(s)": [2.08]}, "own_bonds_Å": {"C1–H2": 1.1, "C1–H3": 1.1, "C1–C4": 1.45, "C4–N5": 1.35, "N5–C6": 1.46, "C6–H7": 1.1, "C6–H8": 1.1}, "bader_charge_e": -2.31, "bader_charges_e": {"C1": -0.54, "H2": 0.0, "H3": -0.01, "C4": -0.11, "N5": -1.36, "C6": -0.27, "H7": -0.02, "H8": 0.0}, "work_function_eV": {"clean": 3.36, "with_it": 3.8}, "largest_move_of_a_slab_atom_Å": 0.26, "poses_and_their_eV_above_it_on_the_structures_mesh": [["C to 1 Al (×3); N to 1 Al", 0.0], ["C to 1 Al; C to 2 Al; N to 1 Al", 0.68]], "structure_Å": "C1 0.00 0.00 2.18; H2 -0.01 0.83 2.89; H3 0.75 -0.76 2.44; C4 -1.24 -0.54 1.68; N5 -2.39 0.16 1.68; C6 -2.41 1.55 2.13; H7 -3.42 1.83 2.45; H8 -1.69 1.75 2.94; Al(s) 0.55 0.56 0.21; Al(s) -1.13 -1.88 0.13; Al(s) -3.54 -0.23 0.13; Al(s) -2.01 2.32 0.24"}, "run_times": ["a search for a fragment's poses with the learned potential PET-MAD (92 atoms): 329 s on 16 vCPUs (AMD EPYC).", "relaxations with a learned potential, and not DFT (92 atoms): 21 s on one shared H100.", "rev-vdW-DF2 relaxation of a slab, 3 runs (84 to 92 atoms): 28 to 91 s each on 16 vCPUs (AMD EPYC, Intel Xeon).", "rev-vdW-DF2 single point on a slab, with a search for lower electronic states, 3 runs (84 to 92 atoms): 19 to 418 s each on 16 vCPUs (AMD EPYC, Intel Xeon).", "r²SCAN+rVV10 single point on a slab, with a search for lower electronic states, 2 runs (84 to 92 atoms): 89 to 174 s each on 16 vCPUs (AMD EPYC, Intel Xeon).", "optB88-vdW single point on a slab, with a search for lower electronic states, 2 runs (84 to 92 atoms): 42 to 58 s each on 16 vCPUs (AMD EPYC, Intel Xeon).", "RPBE single point on a slab, with a search for lower electronic states, 2 runs (84 to 92 atoms): 21 to 28 s each on 16 vCPUs (AMD EPYC).", "rev-vdW-DF2 force constants of an adsorbate by finite differences in the DFT code, 2 runs (92 atoms): 288 to 434 s each on 16 vCPUs (AMD EPYC, Intel Xeon)."]}